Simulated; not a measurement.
{"formula": "MoO2", "space_group": "P4_2/mnm", "property": "magnetic moments under pressure", "method": {"name": "r²SCAN+U (U = 2.7 eV on Mo), from cells of slightly less and more volume with the shape and atoms relaxed, at 0 K", "program": "dft", "known_error": "In our tests of r²SCAN on three strongly magnetic metals, the net moment's fall with pressure was within 12% of the measured one in two of them, but three times too small in YFe₂, and in 29 crystals whose d ln m/d ln V was 1 or more, another meta-GGA found no magnetic order in half, and typically differed by a factor of two in the rest."}, "notes": ["The remaining notes are on the crystal's structure and ground state.", "r²SCAN+U can choose the wrong magnetic order, or give one to a crystal that really has none."], "caution": "The crystal's structure or ground state is in some doubt; see the notes after the results.", "structure": {"cell": {"a": 4.654, "c": 3.202}, "sites": [["Mo", "2a", 0, 0, 0], ["O", "4f", 0.3034, 0.3034, 0]], "relaxed_in": "r²SCAN+U (U = 2.7 eV on Mo)", "starting_structure": "a calculated one from the Materials Project"}, "values": {"log_moment_slope_with_log_volume": 0.52, "hydrostatic_bulk_modulus_GPa": 242}, "ground_state": {"method": "r²SCAN+U", "program": "dft", "energy_above_hull_meV_per_atom": 0, "magnetic_order": "ferromagnetic"}, "notes_on_the_results": {"notes": ["With 2% less and more volume (steps of 0.02 in ln V), and the shape and atoms relaxed, in the same magnetic order, the pressure changes by +5.05 and −4.63 GPa, which is a bulk modulus of 242 GPa. Each 1% of volume changes a by 0.40% and c by 0.21%.", "The integral of the spin density's size, which is 0.77 μB per atom, changes by −0.99% when squeezed and by +1.09% when stretched, so d ln m/d ln V is 0.52. The net moment doesn't change.", "The remaining notes are on the crystal's structure and ground state.", "Learned potentials relaxed some other structures of this formula and put them higher, and DFT didn't calculate them, so one may still be lower.", "The crystal comes out as a metal with its U, which suits insulators: a U favours moments, and an order of charges or orbitals that would open a gap can be missed.", "A U works against bonds between atoms of Mo or W, and favours moments in their place: in our tests with r²SCAN, it removed the pairs of MoO₂'s measured structure, and took the real La₂Mo₂O₇ from 9 to 67 meV per atom above the hull. Here such atoms have moments and lie near enough to bond, so those moments, the structure and any gap may be false, and the crystal may seem more stable than it is."]}, "run_times": {"this_property": ["r²SCAN+U relaxation in a fixed cell, 5 runs (6 atoms, 1,296 k-points, spin-polarised): from 16 s (1 step) to 42 s (3 steps) on 16 vCPUs, summing to 2.5 min."]}}